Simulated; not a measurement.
{"formula": "YHf4N6", "space_group": "Cmcm", "property": "electric field gradients and quadrupole couplings", "method": {"name": "r²SCAN", "program": "dft", "known_error": "In our tests on 74 crystals, 83 quadrupole couplings of various elements lay typically 10% from the measured ones, and within 25% four times in five, though small ones can be far off."}, "notes": ["The gradients are for atoms at rest. Vzz is the tensor's principal value of largest size. A coupling is the size of eQVzz/h, for the isotope's tabulated quadrupole moment Q (Stone, IAEA, INDC(NDS)-0833, 2021). A site's number counts its element's sites in the structure's order.", "Spin–orbit coupling is left out, which can move the gradients at and beside Hf. In our tests it moved some heavy elements' by next to nothing, and Bi's in Bi₂Se₃ by over half."], "caution": "Some of these results are doubtful; see the notes after them.", "values": {"sites": {"Y": {"Vzz_1e21_V_per_m2": 10.2, "asymmetry": 0.48}, "Hf1": {"Vzz_1e21_V_per_m2": 8.64, "asymmetry": 0.51, "isotope": "177Hf", "quadrupole_coupling_size_MHz": 704, "highest_NQR_line_MHz": 147}, "Hf2": {"Vzz_1e21_V_per_m2": -5.36, "asymmetry": 0.52, "isotope": "177Hf", "quadrupole_coupling_size_MHz": 437, "highest_NQR_line_MHz": 91.1}, "N1": {"Vzz_1e21_V_per_m2": 1.33, "asymmetry": 0.02, "Vzz_axis": "at 78° to its shortest bond (to Hf)", "isotope": "14N", "quadrupole_coupling_size_MHz": 0.657, "highest_NQR_line_MHz": 0.497}, "N2": {"Vzz_1e21_V_per_m2": -1.56, "asymmetry": 0.43, "Vzz_axis": "along c", "isotope": "14N", "quadrupole_coupling_size_MHz": 0.769, "highest_NQR_line_MHz": 0.659}, "N3": {"Vzz_1e21_V_per_m2": 0.75, "asymmetry": 0.96, "Vzz_axis": "towards a neighbouring Hf", "isotope": "14N", "quadrupole_coupling_size_MHz": 0.372, "highest_NQR_line_MHz": 0.369}, "N4": {"Vzz_1e21_V_per_m2": -2.33, "asymmetry": 0.06, "Vzz_axis": "towards a neighbouring Hf", "isotope": "14N", "quadrupole_coupling_size_MHz": 1.15, "highest_NQR_line_MHz": 0.881}}}, "structure": {"cell": {"a": 3.169, "b": 10.584, "c": 16.274}, "sites": [["Y", "4c", 0, 0.148, 0.25], ["Hf", "8f", 0, 0.1067, 0.638], ["Hf", "8f", 0, 0.3694, 0.548], ["N", "4a", 0, 0, 0], ["N", "4c", 0, 0.8088, 0.25], ["N", "8f", 0, 0.2709, 0.0815], ["N", "8f", 0, 0.466, 0.6588]], "relaxed_in": "r²SCAN", "starting_structure": "a calculated one from the Alexandria database"}, "ground_state": {"method": "r²SCAN", "program": "dft", "energy_above_hull_meV_per_atom": 0, "magnetic_order": "none"}, "notes_on_the_results": {"notes": ["By Löwdin's projections, N1's p orbital along the axis of Vzz holds 1.41 electrons, and the two across it 1.44 each on average; N2's p orbital along the axis of Vzz holds 1.45 electrons, and the two across it 1.40 each on average; N4's p orbital along the axis of Vzz holds 1.48 electrons, and the two across it 1.40 each on average. These counts move charge from anions to cations, so they compare only between sites with like neighbours, and to about 0.03 electron. In our tests an imbalance of under 0.2 electron followed the gradient poorly.", "At Y, Hf1 and Hf2, a coarser mesh of k-points may change the gradient by up to a quarter, or by 0.04 × 10²¹ V/m² where it is small.", "Where the asymmetry is near 1, Vzz's sign and axis say little."]}, "run_times": {"this_property": ["r²SCAN single point with electric field gradients, 2 runs (22 atoms): 28 s (441 k-points) and 35 s (640 k-points) on 16 vCPUs (AMD EPYC).", "r²SCAN single point (22 atoms, 441 k-points): 36 s on 16 vCPUs (AMD EPYC).", "Together these used 26 vCPU-minutes."]}}